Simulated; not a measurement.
{"formula": "LaPdScSe3", "space_group": "P2_1/m", "property": "electric field gradients and quadrupole couplings", "method": {"name": "r²SCAN", "program": "dft", "known_error": "In our tests on 74 crystals, 83 quadrupole couplings of various elements lay typically 10% from the measured ones, and within 25% four times in five, though small ones can be far off."}, "notes": ["The gradients are for atoms at rest. Vzz is the tensor's principal value of largest size. A coupling is the size of eQVzz/h, for the isotope's tabulated quadrupole moment Q (Stone, IAEA, INDC(NDS)-0833, 2021). A site's number counts its element's sites in the structure's order."], "caution": "Some of these results are doubtful; see the notes after them.", "structure": {"cell": {"a": 7.57, "b": 3.976, "c": 9.378, "beta": 105.2}, "sites": [["La", "2e", 0.2262, 0.25, 0.2886], ["Pd", "2e", 0.0987, 0.25, 0.5985], ["Sc", "2e", 0.6908, 0.25, 0.1728], ["Se", "2e", 0.0747, 0.25, 0.8612], ["Se", "2e", 0.5723, 0.25, 0.8643], ["Se", "2e", 0.7027, 0.25, 0.4601]], "relaxed_in": "r²SCAN", "starting_structure": "a calculated one from the Alexandria database"}, "values": {"sites": {"La": {"Vzz_1e21_V_per_m2": 6.2, "asymmetry": 0.49, "isotope": "139La", "quadrupole_coupling_size_MHz": 30.9, "highest_NQR_line_MHz": 6.45}, "Pd": {"Vzz_1e21_V_per_m2": null}, "Sc": {"Vzz_1e21_V_per_m2": 0.9, "asymmetry": 0.95, "Vzz_axis": "at 82° to its shortest bond (to Se)", "isotope": "45Sc", "quadrupole_coupling_size_MHz": 4.79, "highest_NQR_line_MHz": 0.925}, "Se1": {"Vzz_1e21_V_per_m2": 9.27, "asymmetry": 0.43}, "Se2": {"Vzz_1e21_V_per_m2": -3.44, "asymmetry": 0.41}, "Se3": {"Vzz_1e21_V_per_m2": 13.7, "asymmetry": 0.32}}}, "ground_state": {"method": "r²SCAN", "program": "dft", "energy_above_hull_meV_per_atom": 40, "magnetic_order": "none"}, "notes_on_the_results": {"notes": ["In 10²¹ V/m², Vzz comes out as +2.95 (asymmetry 0.41) at Pd. That isn't given as a value, since it's what is left of large parts that cancel, on which our codes have disagreed.", "At La, Se1, Se2 and Se3, a coarser mesh of k-points may change the gradient by up to a quarter, or by 0.04 × 10²¹ V/m² where it is small.", "Where the asymmetry is near 1, Vzz's sign and axis say little.", "The remaining notes are on the crystal's structure and ground state.", "The ground state's bands, in r²SCAN, touch or overlap only slightly, and that functional can close a real gap."]}, "run_times": {"this_property": ["r²SCAN single point with electric field gradients, 2 runs (12 atoms): 17 s (320 k-points) and 30 s (704 k-points) on 16 vCPUs (AMD EPYC)."]}}